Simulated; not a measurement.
{"formula": "LiCa4F10", "space_group": "C2/m", "property": "Bader charges", "method": {"name": "r²SCAN, with Bader's analysis of the density", "program": "our DFT code", "known_error": "In our tests on over 100 crystals, our DFT code's and VASP's mean charges of an element differed by 0.01 e in the median, and by about 0.3 e at most, in perchlorates, where our DFT code's match a calculation with all the electrons."}, "notes": ["Sites are numbered by element in the order of the structure's list, and are given only where an element's atoms differ by 0.05 e or more.", "A Bader charge is not an oxidation state: in a salt it's usually smaller, and in an alloy it also counts how the atoms share the space.", "Our own script averages the atoms' charges, and gives any maximum of the density on a bond between two like atoms of a non-metal or metalloid to those atoms.", "The remaining notes are on the crystal's structure and ground state.", "Where the moments lie on non-metals, the gap in r²SCAN can be far narrower than a hybrid functional's.", "r²SCAN can choose the wrong magnetic order, or give one to a crystal that really has none."], "caution": "The crystal's structure or ground state is in some doubt; see the notes after the results.", "values": {"mean_charges_e": {"Li": 0.92, "Ca": 1.7, "F": -0.77}, "charges_of_unlike_sites_e": {"F1": -0.85, "F2": -0.85, "F3": -0.85, "F4": -0.47, "F5": -0.85}, "mean_basin_volumes_Å3": {"Li": 3.1, "Ca": 11.3, "F": 14.1}}, "structure": {"cell": {"a": 6.667, "b": 3.837, "c": 14.935, "beta": 96.39}, "sites": [["Li", "2a", 0, 0, 0], ["Ca", "4i", 0.1932, 0, 0.6059], ["Ca", "4i", 0.4205, 0, 0.1825], ["F", "4i", 0.0727, 0, 0.1284], ["F", "4i", 0.1532, 0, 0.4471], ["F", "4i", 0.2332, 0, 0.7644], ["F", "4i", 0.3699, 0, 0.0216], ["F", "4i", 0.4603, 0, 0.341]], "relaxed_in": "r²SCAN", "starting_structure": "a calculated one from the Alexandria database"}, "ground_state": {"method": "r²SCAN", "program": "our DFT code", "energy_above_hull_meV_per_atom": 34, "magnetic_order": "ferromagnetic", "kind_of_order_is_decided_in_this_method": false}, "notes_on_the_results": {"notes": ["The remaining notes are on the crystal's structure and ground state.", "The crystal's relaxation began in space group R-3m with 15 atoms in the primitive cell, and didn't keep that symmetry.", "The magnetic order is undecided, since an order that lay near or below parallel spins in rougher runs has no final run on this structure."]}, "run_times": {"this_property": ["Our DFT code, r²SCAN single point with Bader charges (60 atoms, 128 k-points, spin-polarised): 7.8 min on 16 vCPUs (Intel Xeon)."]}}